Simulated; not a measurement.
{"formula": "YMg2Co", "space_group": "P-1", "property": "plasma frequency and Fermi velocity", "method": {"name": "r²SCAN", "program": "The DFT code and BoltzTraP2 26.3.1", "known_error": "In our tests on 28 metals, its plasma frequencies missed the measured ones by 13% in the median and were mostly too high, most of all in the magnets Fe and FeSn, at 1.7 and 2.6 times the measured."}, "notes": ["BoltzTraP2 interpolated the bands from 7040 irreducible k-points. The sums over the Fermi surface are at 300 K, without spin–orbit coupling. The plasma frequency is Drude's, unscreened. All electrons are taken to have one mean free path λ, which isn't calculated. Correlations that make electrons heavier are left out.", "These are the figures of the magnetic order that is given, and can change much with that order.", "The remaining notes are on the crystal's structure and ground state.", "r²SCAN puts the magnetic metals Cr, Fe and Co too low in energy beside many of their compounds, so one that has been made can seem unstable, most of all where that element is among its competing phases.", "r²SCAN can give a metal moments that are too large, or that the real one lacks, and can choose the wrong order."], "caution": "The crystal's structure or ground state is in some doubt; see the notes after the results.", "structure": {"cell": {"a": 5.309, "b": 5.479, "c": 7.19, "alpha": 68.31, "beta": 78.93, "gamma": 61.78}, "sites": [["Y", "2i", 0.2423, 0.3129, 0.3433], ["Mg", "2i", 0.0854, 0.9299, 0.8113], ["Mg", "2i", 0.4065, 0.2813, 0.8425], ["Co", "2i", 0.2957, 0.7073, 0.4993]], "relaxed_in": "r²SCAN", "starting_structure": "a calculated one from the Alexandria database"}, "values": {"plasma_frequency_eV": 2.38, "rms_fermi_velocity_1e5_m_per_s": 2.69, "resistivity_times_mean_free_path_1e-16_ohm_m2": 25.7, "lowest_plasma_frequency_eV": 1.86, "highest_plasma_frequency_eV": 2.9, "resistivity_times_mean_free_path_along_best_axis_1e-16_ohm_m2": 18.4, "resistivity_times_mean_free_path_along_worst_axis_1e-16_ohm_m2": 39.7}, "ground_state": {"method": "r²SCAN", "program": "dft", "energy_above_hull_meV_per_atom": 80, "magnetic_order": "antiferromagnetic"}, "notes_on_the_results": {"notes": ["The plasma frequency is 2.90 eV at 17° from the normal to the ab plane, 2.28 at 15° from b and 1.86 at 10° from the normal to the bc plane, with a root mean square of 2.38. On their own k-mesh, these sums have 0.64 states per eV and atom at the Fermi level.", "The resistivity times λ is 18.4 × 10⁻¹⁶ Ω m² at 15° from the normal to the ab plane, 26.7 at 14° from b and 39.7 at 10° from the normal to the bc plane, with a harmonic mean of 25.7.", "The remaining notes are on the crystal's structure and ground state.", "The crystal's relaxation began in space group C2/c with 8 atoms in the primitive cell, and didn't keep that symmetry.", "Against the structure on which the magnetic orders were first compared, the lowest one's relaxation strains the crystal by up to 1.2% and shifts atoms by up to 0.25 Å."]}, "run_times": {"this_property": ["r²SCAN single point with band energies, 24 runs (16 atoms, 270 k-points, spin-polarised): from 60 s (bands at 122 k-points) to 2.4 min (bands at 589 k-points) on 16 vCPUs (AMD EPYC), summing to 38 min.", "BoltzTraP2, band interpolation and Boltzmann transport, 4 runs (16 atoms, 16 bands): from 3 s (122 irreducible k-points) to 21 s (2,356 irreducible k-points) on 4 vCPUs (AMD EPYC), summing to 34 s.", "BoltzTraP2, band interpolation and Boltzmann transport (16 atoms, 16 bands, 7,040 irreducible k-points): 2.1 min on 32 vCPUs (AMD EPYC).", "Together these used 11 vCPU-hours."]}}